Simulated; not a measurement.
{"formula": "Sr2Pt2In3Sn", "space_group": "Cm", "property": "electric field gradients and quadrupole couplings", "method": {"name": "r²SCAN", "program": "dft", "known_error": "These runs use's own PAW data, which differ from the ground state's."}, "notes": ["The gradients are for atoms at rest. Vzz is the tensor's principal value of largest size. A coupling is the size of eQVzz/h, for the isotope's tabulated quadrupole moment Q (Stone, IAEA, INDC(NDS)-0833, 2021). A site's number counts its element's sites in the structure's order.", "Spin–orbit coupling is left out, which can move the gradients at and beside Pt, In and Sn. In our tests it moved some heavy elements' by next to nothing, and Bi's in Bi₂Se₃ by over half."], "caution": "Some of these results are doubtful; see the notes after them.", "structure": {"cell": {"a": 11.297, "b": 4.491, "c": 7.772, "beta": 90.4}, "sites": [["Sr", "2a", 0, 0, 0], ["Sr", "2a", 0.1237, 0, 0.4996], ["Pt", "2a", 0.2785, 0, 0.9935], ["Pt", "2a", 0.8442, 0, 0.5024], ["In", "2a", 0.4079, 0, 0.3008], ["In", "2a", 0.4127, 0, 0.6946], ["In", "2a", 0.714, 0, 0.1963], ["Sn", "2a", 0.7144, 0, 0.8024]], "relaxed_in": "r²SCAN", "starting_structure": "a calculated one from the Open Quantum Materials Database"}, "values": {"sites": {"Sr1": {"Vzz_1e21_V_per_m2": 6.77, "asymmetry": 0.83, "isotope": "87Sr", "quadrupole_coupling_size_MHz": 49.9, "highest_NQR_line_MHz": 7.84}, "Sr2": {"Vzz_1e21_V_per_m2": -6.25, "asymmetry": 0.97, "isotope": "87Sr", "quadrupole_coupling_size_MHz": 46.1, "highest_NQR_line_MHz": 7.06}, "Pt1": {"Vzz_1e21_V_per_m2": -11.5, "asymmetry": 0.62, "Vzz_axis": "along b"}, "Pt2": {"Vzz_1e21_V_per_m2": 7.52, "asymmetry": 0.8, "Vzz_axis": "at 66° to its shortest bond (to Sn)"}, "In1": {"Vzz_1e21_V_per_m2": 9.42, "asymmetry": 0.48, "isotope": "115In", "quadrupole_coupling_size_MHz": 176, "highest_NQR_line_MHz": 28.7}, "In2": {"Vzz_1e21_V_per_m2": 11.1, "asymmetry": 0.36, "isotope": "115In", "quadrupole_coupling_size_MHz": 207, "highest_NQR_line_MHz": 34.1}, "In3": {"Vzz_1e21_V_per_m2": 8.65, "asymmetry": 0.09, "isotope": "115In", "quadrupole_coupling_size_MHz": 162, "highest_NQR_line_MHz": 26.9}, "Sn": {"Vzz_1e21_V_per_m2": 12.3, "asymmetry": 0.27}}}, "ground_state": {"method": "r²SCAN", "program": "dft", "energy_above_hull_meV_per_atom": 1, "magnetic_order": "none"}, "notes_on_the_results": {"notes": ["By Löwdin's projections in the DFT code, Pt1's d orbitals hold 9.08 electrons, and dxy + dx²−y² − (dxz + dyz)/2 − dz² is +0.01, with z along the axis of Vzz; Pt2's d orbitals hold 9.10 electrons, and dxy + dx²−y² − (dxz + dyz)/2 − dz² is −0.05, with z along the axis of Vzz. These counts move charge from anions to cations, so they compare only between sites with like neighbours, and to about 0.03 electron. A positive imbalance makes Vzz more positive, but uneven p orbitals, which aren't counted, often outweigh it.", "The gradient at Pt1 and Pt2 is what is left of large parts that cancel.", "At Sr1, Sr2, In1, In2, In3 and Sn, a coarser mesh of k-points may change the gradient by up to a quarter, or by 0.04 × 10²¹ V/m² where it is small.", "We haven't compared a gradient at Pt1 and Pt2 with measurement, so the known error doesn't cover it.", "Where the asymmetry is near 1, Vzz's sign and axis say little."]}, "run_times": {"this_property": ["r²SCAN single point with electric field gradients (8 atoms, 1,944 k-points): 47 s on 16 vCPUs (Intel Xeon).", "r²SCAN single point with electric field gradients on a coarser k-mesh as a check (8 atoms, 960 k-points): 99 s on 4 vCPUs (Intel Xeon).", "r²SCAN single point (8 atoms, 540 k-points): 20 s on 16 vCPUs (AMD EPYC).", "Together these used 24 vCPU-minutes."]}}